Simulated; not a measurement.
{"fragment": "MoH2Cp2", "formula": "MoC10H12", "covered_by": "(Cp)*, 3 in the cell, or 1.8 a nm²", "abbreviations": {"Cp": "cyclopentadienyl, C5H5"}, "face": "Mo(321)", "about": "Part of a network of reactions for the thermal atomic layer deposition of Mo on itself. The slab was cut from the crystal at rev-vdW-DF2's lattice (a = 3.149 Å), and is 8.2 Å thick, with its lowest 45% of atoms held. It has narrow (110) terraces, between close-packed steps. In rev-vdW-DF2's tests of this slab with Cl, CO and an adatom, a finer k-mesh than the energies' moved an energy of adsorption by up to 0.02 eV (0.9%), a wider cell (where the site was the same) by 0.010 eV (0.5%), and more held layers by 0.007 eV (0.4%), where the percentages are of those energies' mean size.", "method": "Plane-wave PAW DFT in our DFT code. rev-vdW-DF2 made the structures and vibrations, from starts that learned potentials proposed, and r²SCAN+rVV10, optB88-vdW and RPBE are single points on those structures. optB88-vdW is close kin to rev-vdW-DF2, so their agreement shows little. RPBE has no dispersion, so it binds large fragments too weakly, to the slab and to each other. A star marks what is adsorbed. Energies are electronic, with no zero-point energy unless they say so. PET-MAD ran with D3 dispersion. The slab is Mo99, with its lowest 45 atoms held, in a cell of 1.67 nm² by 27.5 Å, with a dipole correction. Its k-mesh is 2×2 shifted for structures and 2×2 shifted for energies, which are extrapolated from a Gaussian smearing of 0.2 eV. Each energy had a search for lower electronic states. rev-vdW-DF2's also tested for a magnet, and the other methods have spin only where it found one. In a bond or a structure the slab's atoms are marked (s) and the layer's (l), and z is from the slab's highest atom under the layer alone. Atoms count as bonded within 1.22 times the sum of their covalent radii plus 0.1 Å, and hollows of different stacking aren't told apart. Wavenumbers are with the slab held still, so by the reduced mass the stretch of a bond to one of its atoms is too low, by up to about half where that atom is much the lighter. The layer is held still too, so the stretch of a heavy atom's bond to one of its light atoms can be several times too low. The layer's copies are spectators, and whatever the equation names is added to them. Every structure has that same count, which stay whole on the slab but are arranged anew, and its energy is taken against the layer alone, as its own search arranged it, which needn't be the lowest way. What is added can squeeze the spectators into the rest of a small cell, which can cost more than on a wide face at this coverage. Only a metal atom that is added, bare or in a complex, may bond to spectators, and not if one of its ligands is their like. Any other bond to one counts as another species, and so as another step. Whether such a layer would form, or last at a process's temperature, isn't tested here.", "the_layer_alone_in_rev-vdW-DF2": {"copies_by_their_bonds": {"C to 1 Mo; C to 2 Mo (×4)": 2, "C to 1 Mo (×4); C to 2 Mo": 1}}, "known_errors": ["Against 9 binding energies of H, O and small molecules on Ru, Rh and Ir, derived from measurements, the mean absolute error was 0.33 eV (29% of the mean size) in rev-vdW-DF2, 0.49 (43%) in r²SCAN+rVV10, 0.33 (29%) in optB88-vdW and 0.29 (25%) in RPBE. In rev-vdW-DF2, all of them were too strong. RPBE's error is mostly that of NH₃ and two alkanes, which it binds too weakly or not at all. In rev-vdW-DF2, 7 differences between them of over 0.2 eV (0.61 on average) were 25% off, and 100% had the right sign. So rev-vdW-DF2 missed our pass mark (0.2 eV and 25%, with differences under 50% off and 85% right in sign). Trends between faces are barely tested. No measured case had a halogen, a precursor or a large ligand, or was on Mo or a compound.", "In all 26 whole reactions that were checked against tabulated enthalpies (of metal halides, carbonyls and RuO₄), all four methods put the way from the gaseous precursor to the film too far uphill, by a mean 1.6 to 1.9 eV a molecule (47% to 57% of the mean size). Their spread doesn't show this error, and how it's shared among the steps is unknown.", "That check is of clean faces. Among spectators only two values were checked, water's binding among O on Ru and CO's barrier to burning among O on Rh (with 0.44 of a layer, against the measured 0.5), and the mean absolute error was 0.18 eV (20% of the mean size) in rev-vdW-DF2, 0.33 (37%) in r²SCAN+rVV10, 0.18 (21%) in optB88-vdW and 0.27 (30%) in RPBE. These are too few for a pass.", "A lower arrangement may exist. A fragment that is no step's reactant has seldom had such a start.", "Of 161 random states and tops on covered faces, a search twice as long from another seed found one lower by over 0.1 eV for 29 (18%), by 1.12 eV at most, and only a higher one for 25. It found one for 1 of the 2 that had none.", "In 14 random cases with no spin in the narrower cells, VASP's r²SCAN+rVV10 gave the saddles' heights over their two ends within 0.008 eV of this program's on average (1.0% of their mean size), and 0.04 eV at worst."], "search": "The learned potential PET-MAD relaxed 56 starts, and then 32 changes to the lowest. The starts brought the free molecule down onto the layer or into a hole in it, or took its poses from the clean face, so a lower form may lie behind a barrier. Some were set aside, as it broke up (9 starts). Another learned potential relaxed the lowest again. DFT relaxed 6 of the proposed structures. The given state is from one that was taken from the path of a step.", "reaction": "MoH2Cp2(g) → MoH2Cp2*", "its_energy_eV": {"covered": {"rev-vdW-DF2": -3.35, "r²SCAN+rVV10": -3.8, "optB88-vdW": -3.11, "RPBE": -0.28, "range": "3.52 eV, 134% of their mean size (0.69 eV without RPBE)", "signs": "agree"}, "clean": {"rev-vdW-DF2": -4.55, "r²SCAN+rVV10": -5.07, "optB88-vdW": -4.32, "RPBE": -2.2}}, "rise_from_the_clean_face_eV": {"rev-vdW-DF2": 1.2, "r²SCAN+rVV10": 1.26, "optB88-vdW": 1.21, "RPBE": 1.93, "range": "0.73 eV, 52% of their mean size (0.06 eV without RPBE)", "signs": "agree"}, "in_rev-vdW-DF2": {"bonded": "Mo to 6 Mo; C to 1 Mo (×4); C to 3 Mo; C to 2 Mo; H to 1 Mo; H to 2 Mo (×2)", "bonded_on_the_clean_face": "Mo to 6 Mo; C to 1 Mo (×3); C to 3 Mo (×2); C to 2 Mo; H to 1 Mo (×2)", "bonds_to_the_slab_Å": {"Mo1–Mo(s)": [2.88, 2.89, 2.91, 3.08, 3.25, 3.36], "C2–Mo(s)": [2.14], "C4–Mo(s)": [2.44, 2.45, 2.6], "C6–Mo(s)": [2.21], "C8–Mo(s)": [2.29], "C10–Mo(s)": [2.5, 2.52], "C20–Mo(s)": [2.5], "H21–Mo(s)": [2.16], "H22–Mo(s)": [1.95, 2.1], "H23–Mo(s)": [1.97, 1.99]}, "own_bonds_Å": {"C2–C4": 1.48, "Mo1–C6": 2.38, "C4–C6": 1.52, "Mo1–H7": 2.07, "C6–C8": 1.48, "C2–C10": 1.47, "C8–C10": 1.45, "Mo1–C12": 2.33, "Mo1–C14": 2.33, "C12–C14": 1.42, "Mo1–C16": 2.37, "C14–C16": 1.44, "Mo1–C18": 2.36, "C16–C18": 1.42, "Mo1–C20": 2.33, "C12–C20": 1.44, "C18–C20": 1.44, "Mo1–H22": 1.92, "Mo1–H23": 1.91}, "bader_charge_e": -1.69, "bader_charges_e": {"Mo1": 0.82, "C2": -0.23, "C4": -0.3, "C6": -0.35, "C8": -0.19, "C10": -0.23, "C12": -0.13, "C14": -0.13, "C16": -0.13, "C18": -0.13, "C20": -0.24}, "work_function_eV": {"the_layer_alone": 3.62, "with_it": 3.3}, "wavenumbers_cm-1": "68 87 109 113 132 151 164 186 187 201 279 295 309 338 360 451 555 562 569 589 620 652 666 710 724 760 777 792 806 812 826 841 860 877 901 912 927 934 944 959 994 1004 1026 1027 1041 1047 1089 1101 1117 1137 1167 1208 1212 1276 1287 1309 1351 1384 1401 2613 2838 2839 3053 3067 3082 3098 3121 3157 3163", "to_the_nearest_spectators_Å": ["H19–H(l) 2.15", "H21–C(l) 2.53", "H9–H(l) 2.55"], "structure_Å": "Mo1 0.00 0.00 1.03; C2 0.76 4.66 1.81; H3 1.37 5.25 2.50; C4 1.21 3.42 1.15; H5 2.28 3.11 1.26; C6 0.17 2.35 1.39; H7 0.62 1.63 2.15; C8 -1.04 3.11 1.78; H9 -1.88 2.65 2.30; C10 -0.70 4.51 1.96; H11 -1.30 5.20 2.55; C12 -1.62 -1.17 2.23; H13 -2.58 -1.40 1.77; C14 -1.28 -0.01 2.97; H15 -1.96 0.80 3.23; C16 0.08 -0.13 3.39; H17 0.63 0.58 4.01; C18 0.61 -1.34 2.87; H19 1.59 -1.74 3.08; C20 -0.44 -2.00 2.14; H21 -0.44 -3.09 1.93; H22 1.81 0.31 0.47; H23 -1.44 -0.59 -0.08; Mo(s) 2.00 0.64 -1.60; Mo(s) -0.37 -0.73 -1.73; Mo(s) -0.06 2.26 -0.80; Mo(s) -2.42 0.91 -0.94; Mo(s) -0.17 -2.82 -0.20; Mo(s) 2.19 -1.51 -0.10; Mo(s) 0.33 5.24 -0.20; Mo(s) 2.34 3.65 -1.01; Mo(s) -2.04 3.95 -0.10; H(l) 2.36 -3.31 1.85; C(l) -2.47 -4.61 1.99; H(l) -4.13 1.48 1.98"}, "doubts": ["Some of these results are doubtful; see the notes after them."], "notes_on_the_results": {"doubts": ["MoH2Cp2* has a ring that lies on the surface, and holds its Mo by only one carbon, so it's well on the way to splitting.", "In rev-vdW-DF2 1 of 6 starts of MoH2Cp2* didn't stay as they were. The lowest of those became MoH3(cyclo[CCHCHCHCH])(Cp)*, 0.19 eV above the given state, which may be short-lived.", "On PET-MAD 9 of 56 starts of MoH2Cp2* broke up, so it may split where it reaches the slab, as most of those starts put it in a ready hole in the layer. Its state is only the lowest that stayed whole.", "MoH2Cp2* on the clean face has a ring that lies on the slab, and holds its Mo by only one carbon, so it's well on the way to splitting.", "On PET-MAD 18 of 112 starts of MoH2Cp2* on the clean face broke up, so it may split as it lands. Its state is only the lowest that stayed whole."]}, "run_times": ["a search for a fragment's layers with the learned potential PET-MAD (189 atoms): 6,942 s on 16 vCPUs (AMD EPYC).", "anneals by molecular dynamics, and relaxations with a learned potential, and not DFT (129 atoms): 123 s on one shared H100.", "relaxations with a learned potential, and not DFT, 2 runs (129 to 152 atoms): 3 to 4 s each on one shared H100.", "rev-vdW-DF2 relaxation of a slab in our DFT code, 10 runs (129 to 152 atoms): 313 to 2,297 s each on 16 vCPUs (AMD EPYC, Intel Xeon).", "rev-vdW-DF2 single point on a slab in our DFT code, with a search for lower electronic states, 6 runs (129 to 152 atoms): 99 to 2,291 s each on 16 vCPUs (AMD EPYC, Intel Xeon).", "a search for a fragment's poses with the learned potential PET-MAD (122 atoms): 1,407 s on 16 vCPUs (AMD EPYC).", "a search for a fragment's poses among spectators with the learned potential PET-MAD (152 atoms): 2,481 s on 16 vCPUs (Intel Xeon).", "r²SCAN+rVV10 single point on a slab in our DFT code, with a search for lower electronic states, 4 runs (129 to 152 atoms): 306 to 797 s each on 16 vCPUs (AMD EPYC, Intel Xeon).", "optB88-vdW single point on a slab in our DFT code, with a search for lower electronic states, 4 runs (129 to 152 atoms): 109 to 155 s each on 16 vCPUs (AMD EPYC, Intel Xeon).", "RPBE single point on a slab in our DFT code, with a search for lower electronic states, 4 runs (129 to 152 atoms): 60 to 259 s each on 16 vCPUs (AMD EPYC, Intel Xeon).", "rev-vdW-DF2 force constants of an adsorbate by finite differences in our DFT code, 4 runs (152 atoms): 1,331 to 2,137 s each on 16 vCPUs (AMD EPYC, Intel Xeon).", "rev-vdW-DF2 relaxation with a molecule's height held in our DFT code, with the learned potential PET-MAD choosing the steps, 2 runs (152 atoms): 571 to 1,935 s each on 16 vCPUs (AMD EPYC, Intel Xeon)."]}